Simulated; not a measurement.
{"formula": "BaYb2NiO5", "space_group": "Immm", "property": "a calculation that gave no result", "of": {"calculation": "the phonons' Boltzmann equation", "settings": {"functional": "r2SCAN+U", "temperature": 300, "grain": 100}}, "method": {"name": "the phonons' Boltzmann equation, for the crystal as relaxed in r²SCAN+U (U = 2.4 eV on Ni)", "program": "dft"}, "notes": ["The remaining notes are on the crystal's structure and ground state.", "A real form can lie above another if it is made at high pressure or temperature. DFT can also misrank two forms, as r²SCAN puts rutile above anatase, and hcp Co above bcc.", "r²SCAN binds trivalent Yb too weakly, by about 0.6 eV for each Yb atom beyond its usual error, and divalent YbCl₂ by 0.4, in our tests against measurement. It also puts Yb's filled 4f levels too high, which narrows the gap of a compound of divalent Yb or closes it.", "Beside the open 4f shell of trivalent Ce, Eu or Yb, the gap in r²SCAN+U usually opens at the 4f levels, and was 4 to 8 times too narrow in our tests on five oxides.", "r²SCAN+U can choose the wrong magnetic order, or give one to a crystal that really has none."], "structure": {"cell": {"a": 3.748, "b": 5.688, "c": 11.195}, "sites": [["Ba", "2a", 0, 0, 0], ["Yb", "4j", 0.5, 0, 0.2968], ["Ni", "2c", 0.5, 0.5, 0], ["O", "2d", 0.5, 0, 0.5], ["O", "8l", 0, 0.2394, 0.3496]], "relaxed_in": "r²SCAN+U (U = 2.4 eV on Ni)", "starting_structure": "a measured one from the Crystallography Open Database"}, "ground_state": {"method": "r²SCAN+U", "program": "dft", "energy_above_hull_meV_per_atom": 21, "magnetic_order": "antiferromagnetic"}, "notes_on_the_results": {"notes": ["The conductivity isn't settled, since in 2 of the first 2 pairs of displaced supercells the electrons settled with other magnetic moments than the crystal's at rest.", "The remaining notes are on the crystal's structure and ground state.", "Another structure of this formula, a measured one (COD 1006038) in space group Pnma, lies 21 meV per atom below the crystal."]}, "run_times": {"this_calculation": ["Drawing of randomly displaced supercells: 2 s on 4 vCPUs (AMD EPYC).", "r²SCAN+U single point, with its SCF unconverged, 4 runs (spin-polarised): from 34 min (54 atoms, 36 k-points) to 3.4 h (90 atoms, 3×3×3 k-mesh) on 16 vCPUs (AMD EPYC), summing to 7.7 h.", "r²SCAN+U single point, 4 runs (spin-polarised): from 75 min (54 atoms, 36 k-points) to 11 h (90 atoms, 3×3×3 k-mesh) on 32 vCPUs (Intel Xeon), summing to 25 h.", "Together these used 935 vCPU-hours."]}}